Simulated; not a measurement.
{"material": "amorphous SiO₂/largely crystalline HfO₂ with an oxide layer of 50% Ag and 50% Tl", "family": "dipole layers between amorphous silica and largely crystalline hafnia", "design": {"dopant": "Ag", "codopant": "Tl", "share": 50}, "added_cations_1e14_per_cm2": {"Ag": 3.63, "Tl": 3.63}, "method": "Learned potentials made this structure. NEP89 quenched the two films, and PET-MAD relaxed them, and then, with every mass set to 25 u, melted the middle of the stack at 5000 K, held it at 3200 K for 4.5 ps, cooled it to 1400 K in 9 ps and then to 100 K, and relaxed it. r²SCAN at 500 eV (PAW, Γ point, dipole correction) then relaxed it for up to 12 steps, towards 0.12 eV/Å. Atoms tagged 0 stayed where the potentials put them, and those tagged 2 moved as one body. The undoped stacks' and crystalline oxides' values were calculated beforehand in the DFT code, with the same PAW files. A threshold shift is the vacuum step of a blank, which is the same stack with a layer of HfO₂, less this stack's.", "check_against_measurements": "This method missed its check: for six elements, differences between mean shifts were 0.32 V off, where 0.25 was allowed and predicting no change gives 0.44. That supports a large change's direction, and not its size. The other quantities are unchecked. No measured shift was compared for Ag. No measured shift was compared for Tl.", "limits": "There is no silicon channel, gate metal or fixed charge, and the layer was put at the interface by hand. The potentials have no explicit long-range electrostatics. PET-MAD's energies favour large dipoles more than r²SCAN's do, so it probably exaggerates differences between layers. The slab's free faces can set its gap. The melt's height is fixed by an assumed volume for each oxide, which the added thickness mostly repeats.", "note": "This is one small glass. Its step scatters from glass to glass by 0.6 to 1.2 V, depending on the layer, so only the mean of many is a prediction. A state's shares are as the DFT code divides it among the atoms, and another division would give other shares.", "zero_of_the_shifts": "The blank only adds HfO₂ to HfO₂, which should shift nothing, yet its vacuum step lies 0.26 ± 0.05 V from that of the stack with no layer, for an unknown cause. So the zero of these shifts is unsure by about that much, and those from the blank were mostly more negative than the measured ones.", "threshold_shift_of_all_cells_V": {"mean": -0.949, "standard_error": 0.081, "cells": 123, "mean_from_the_stack_with_no_layer": -0.672}, "r2SCAN": {"vacuum_step_hafnia_less_silica_eV": -1.466, "slab_gap_eV": 2.546, "highest_filled_state_shares": {"O": 0.59, "Si": 0.02, "Hf": 0.0, "Tl": 0.05, "Ag": 0.34}, "lowest_empty_state_shares": {"O": 0.38, "Si": 0.0, "Hf": 0.2, "Tl": 0.32, "Ag": 0.09}, "threshold_shift_V": 0.189, "largest_force_left_eV_per_angstrom": 0.091, "dopants": {"Ag": {"effective_coordination_number": 2.75, "oxygen_bond_angstrom": 2.248, "share_of_its_oxygens_on_Si": 0.58, "share_of_its_oxygens_on_Hf": 0.67}, "Tl": {"effective_coordination_number": 3.16, "oxygen_bond_angstrom": 2.657, "share_of_its_oxygens_on_Si": 0.38, "share_of_its_oxygens_on_Hf": 0.81}}, "Si_O_Si_bridges": 43, "oxygens_on_one_Si": 10, "O_O_bonds": 0}, "structure_from_the_learned_potentials": {"cell_angstrom": [10.5, 10.5, 29.0], "elements": "O O O O O O Si O Si Si Si O O O O O Si Si Si O O O O O O Si Si Si O O O Si O O O O Si O O O O Si O O O O Si Si O O Si Si O O Si O O O O O Si Si Si Si O O O Si O O O Si O O Hf O O Hf Hf Hf O O O Hf O O O O Hf O O O Hf O O Hf O O O O Hf O Hf O O Hf O O O O O O Hf Hf Hf O Hf Hf O O O Hf Hf O Hf O O O Hf O Hf O O O O O O O O Hf Hf O O Hf Tl Tl Ag Tl Ag O Tl Ag Ag O O O", "tags": "010001100100101110101101100111011110100001101111011100001100000110101010222211121121122122122121222111221222211122111111122211121211212121222211111111111111", "positions_angstrom": [[2.609, 7.785, 8.386], [7.496, 4.172, 11.038], [5.663, 5.964, 8.603], [4.306, 8.141, 6.438], [8.296, 1.01, 6.274], [8.56, 8.816, 12.048], [9.789, 9.917, 12.315], [8.242, 5.737, 7.598], [5.286, 4.387, 8.537], [1.661, 7.939, 11.976], [10.488, 8.053, 6.552], [6.395, 3.799, 7.527], [3.13, 3.813, 12.128], [2.153, 3.563, 5.818], [4.829, 3.869, 10.028], [1.296, 9.914, 9.469], [3.521, 4.551, 10.746], [8.825, 5.439, 6.112], [1.278, 8.299, 9.15], [3.838, 4.085, 7.875], [4.949, 0.572, 10.747], [4.038, 6.079, 11.018], [0.274, 1.742, 6.108], [0.724, 9.163, 12.466], [6.698, 0.004, 12.506], [6.728, 1.001, 6.605], [0.624, 3.317, 6.352], [5.154, 0.554, 12.427], [7.926, 6.566, 9.866], [9.818, 0.338, 10.974], [6.477, 1.127, 8.232], [5.822, 0.131, 9.404], [4.443, 6.692, 13.474], [7.056, 9.749, 10.03], [3.918, 3.803, 14.625], [6.797, 8.0, 7.622], [0.728, 3.745, 9.508], [1.538, 8.068, 6.034], [9.853, 0.628, 8.302], [2.889, 5.972, 6.362], [6.051, 10.086, 6.181], [4.453, 7.319, 11.966], [0.825, 2.146, 9.93], [4.785, 4.361, 5.458], [4.888, 2.092, 12.88], [2.105, 4.496, 9.953], [3.533, 2.87, 13.359], [0.227, 0.653, 9.66], [9.567, 6.902, 5.814], [9.943, 4.541, 10.078], [7.06, 9.209, 11.556], [8.607, 5.29, 10.751], [9.976, 4.324, 5.782], [4.895, 9.647, 8.502], [7.15, 6.618, 8.415], [6.222, 2.207, 5.621], [4.421, 10.213, 13.608], [1.118, 7.489, 10.529], [7.487, 4.775, 5.349], [0.604, 3.731, 7.906], [3.409, 4.463, 6.341], [5.507, 8.925, 7.184], [6.265, 3.812, 5.907], [5.073, 6.506, 14.971], [5.913, 8.037, 11.736], [0.049, 7.833, 8.204], [6.138, 5.285, 14.996], [2.859, 7.511, 6.802], [9.148, 5.938, 12.144], [9.984, 9.557, 6.203], [9.589, 0.21, 13.685], [9.77, 0.587, 6.695], [8.953, 3.696, 21.637], [1.96, 8.947, 21.644], [7.204, 10.361, 22.123], [3.704, 1.301, 23.651], [0.306, 2.551, 19.511], [4.048, 0.731, 18.182], [2.001, 3.036, 15.845], [5.455, 2.448, 23.225], [8.584, 2.282, 18.373], [5.654, 7.941, 15.434], [3.709, 8.992, 23.602], [10.416, 1.086, 18.194], [1.326, 4.694, 15.005], [1.957, 6.225, 21.835], [7.206, 6.552, 23.647], [1.81, 4.373, 17.694], [7.205, 5.11, 22.121], [1.956, 3.697, 21.64], [2.559, 8.631, 15.0], [5.458, 3.694, 21.638], [3.705, 10.36, 22.126], [1.298, 7.547, 18.881], [8.955, 8.945, 21.641], [4.329, 9.424, 15.51], [0.207, 6.551, 23.649], [5.454, 0.973, 21.837], [7.206, 1.302, 23.647], [6.911, 2.496, 15.867], [2.04, 6.672, 14.967], [5.407, 4.496, 17.797], [8.954, 2.448, 23.222], [3.707, 3.743, 23.596], [3.716, 10.168, 19.982], [1.958, 7.696, 23.227], [1.956, 0.975, 21.836], [0.205, 1.303, 23.649], [3.707, 6.55, 23.647], [3.762, 2.294, 16.72], [3.586, 2.364, 19.466], [3.722, 4.876, 20.007], [0.206, 10.362, 22.125], [3.706, 5.11, 22.121], [7.23, 1.169, 17.267], [5.567, 0.145, 16.7], [5.335, 3.572, 19.54], [5.326, 3.641, 16.062], [8.859, 10.432, 17.333], [0.166, 10.152, 19.872], [2.293, 2.047, 14.016], [5.456, 7.697, 23.223], [1.956, 2.448, 23.225], [0.205, 8.993, 23.6], [2.053, 3.603, 19.586], [3.566, 9.33, 17.467], [0.338, 5.042, 19.973], [8.956, 0.972, 21.834], [1.964, 9.338, 19.397], [5.454, 8.945, 21.638], [9.053, 3.911, 19.438], [7.18, 4.532, 19.987], [5.456, 6.222, 21.832], [9.241, 5.241, 17.974], [7.203, 8.994, 23.597], [0.477, 1.956, 16.449], [7.206, 3.745, 23.599], [3.784, 6.177, 15.915], [0.203, 3.744, 23.596], [0.205, 5.112, 22.122], [8.956, 7.697, 23.226], [8.956, 6.224, 21.835], [5.93, 1.707, 18.748], [0.562, 5.947, 17.953], [8.877, 8.126, 19.38], [4.826, 7.079, 18.659], [10.499, 4.773, 13.308], [8.664, 2.411, 13.45], [6.66, 4.629, 12.911], [0.516, 7.005, 16.215], [8.541, 7.073, 14.111], [1.185, 10.471, 14.741], [9.906, 8.853, 16.331], [1.88, 0.508, 18.187], [3.233, 8.383, 11.832], [1.544, 6.747, 13.041]]}, "structure_after_r2SCAN": {"cell_angstrom": [10.5, 10.5, 29.0], "elements": "O O O O O O Si O Si Si Si O O O O O Si Si Si O O O O O O Si Si Si O O O Si O O O O Si O O O O Si O O O O Si Si O O Si Si O O Si O O O O O Si Si Si Si O O O Si O O O Si O O Hf O O Hf Hf Hf O O O Hf O O O O Hf O O O Hf O O Hf O O O O Hf O Hf O O Hf O O O O O O Hf Hf Hf O Hf Hf O O O Hf Hf O Hf O O O Hf O Hf O O O O O O O O Hf Hf O O Hf Tl Tl Ag Tl Ag O Tl Ag Ag O O O", "tags": "010001100100101110101101100111011110100001101111011100001100000110101010222211121121122122122121222111221222211122111111122211121211212121222211111111111111", "positions_angstrom": [[2.609, 7.785, 8.386], [7.578, 4.184, 10.98], [5.663, 5.964, 8.603], [4.306, 8.141, 6.438], [8.296, 1.01, 6.274], [8.653, 8.854, 12.037], [9.86, 9.98, 12.312], [8.242, 5.737, 7.598], [5.286, 4.387, 8.537], [1.739, 8.039, 11.927], [10.488, 8.053, 6.552], [6.395, 3.799, 7.527], [3.188, 3.861, 12.112], [2.153, 3.563, 5.818], [4.854, 3.885, 10.032], [1.311, 9.942, 9.438], [3.557, 4.599, 10.731], [8.825, 5.439, 6.112], [1.281, 8.325, 9.131], [3.838, 4.085, 7.875], [5.014, 0.606, 10.714], [4.095, 6.121, 11.016], [0.274, 1.742, 6.108], [0.827, 9.278, 12.418], [6.818, 0.058, 12.438], [6.728, 1.001, 6.605], [0.624, 3.317, 6.352], [5.297, 0.656, 12.361], [7.945, 6.592, 9.86], [9.85, 0.398, 10.969], [6.477, 1.127, 8.232], [5.857, 0.117, 9.384], [4.486, 6.804, 13.467], [7.098, 9.734, 9.99], [4.24, 3.967, 14.5], [6.797, 8.0, 7.622], [0.769, 3.766, 9.498], [1.538, 8.068, 6.034], [9.853, 0.628, 8.302], [2.889, 5.972, 6.362], [6.051, 10.086, 6.181], [4.517, 7.386, 11.927], [0.87, 2.168, 9.916], [4.785, 4.361, 5.458], [5.11, 2.216, 12.772], [2.141, 4.532, 9.943], [3.77, 2.977, 13.312], [0.248, 0.683, 9.644], [9.567, 6.902, 5.814], [10.007, 4.591, 10.061], [7.153, 9.231, 11.527], [8.672, 5.332, 10.728], [9.976, 4.324, 5.782], [4.895, 9.647, 8.502], [7.15, 6.618, 8.415], [6.222, 2.207, 5.621], [4.55, 10.372, 13.559], [1.146, 7.538, 10.522], [7.487, 4.775, 5.349], [0.604, 3.731, 7.906], [3.409, 4.463, 6.341], [5.507, 8.925, 7.184], [6.265, 3.812, 5.907], [5.28, 6.669, 14.902], [5.994, 8.068, 11.733], [0.049, 7.833, 8.204], [6.401, 5.499, 14.867], [2.859, 7.511, 6.802], [9.218, 5.959, 12.132], [9.984, 9.557, 6.203], [9.687, 0.264, 13.689], [9.77, 0.587, 6.695], [9.384, 3.931, 21.499], [2.391, 9.182, 21.506], [7.634, 10.595, 21.985], [4.134, 1.536, 23.514], [0.686, 2.768, 19.395], [4.438, 0.959, 18.091], [2.312, 3.218, 15.81], [5.886, 2.682, 23.087], [8.949, 2.481, 18.245], [5.868, 8.122, 15.286], [4.139, 9.227, 23.465], [10.767, 1.284, 18.104], [1.626, 4.818, 14.886], [2.387, 6.46, 21.697], [7.637, 6.786, 23.509], [2.199, 4.558, 17.583], [7.636, 5.345, 21.983], [2.386, 3.932, 21.502], [2.825, 8.757, 14.964], [5.889, 3.929, 21.5], [4.135, 10.594, 21.988], [1.676, 7.775, 18.752], [9.386, 9.18, 21.503], [4.564, 9.609, 15.452], [0.637, 6.786, 23.511], [5.884, 1.208, 21.699], [7.636, 1.537, 23.509], [7.24, 2.645, 15.713], [2.338, 6.789, 14.867], [5.825, 4.677, 17.654], [9.385, 2.683, 23.084], [4.137, 3.977, 23.459], [4.132, 10.394, 19.86], [2.388, 7.931, 23.089], [2.386, 1.209, 21.698], [0.635, 1.537, 23.512], [4.138, 6.784, 23.51], [4.132, 2.513, 16.629], [4.021, 2.581, 19.385], [4.135, 5.09, 19.858], [0.636, 10.596, 21.987], [4.136, 5.345, 21.983], [7.592, 1.341, 17.14], [5.902, 0.298, 16.614], [5.761, 3.786, 19.413], [5.669, 3.804, 15.934], [9.203, 10.597, 17.263], [0.564, 10.35, 19.72], [2.597, 2.129, 14.037], [5.887, 7.932, 23.085], [2.386, 2.682, 23.087], [0.635, 9.228, 23.462], [2.464, 3.779, 19.468], [3.82, 9.55, 17.409], [0.758, 5.258, 19.844], [9.386, 1.206, 21.697], [2.393, 9.56, 19.226], [5.884, 9.18, 21.5], [9.45, 4.112, 19.303], [7.592, 4.757, 19.852], [5.887, 6.457, 21.694], [9.64, 5.417, 17.839], [7.634, 9.228, 23.459], [0.786, 2.127, 16.342], [7.636, 3.979, 23.461], [4.062, 6.309, 15.914], [0.633, 3.979, 23.458], [0.636, 5.347, 21.984], [9.387, 7.932, 23.088], [9.387, 6.459, 21.697], [6.336, 1.913, 18.627], [0.954, 6.138, 17.872], [9.334, 8.39, 19.225], [5.182, 7.184, 18.483], [10.713, 4.831, 13.213], [8.909, 2.524, 13.336], [6.725, 4.698, 12.812], [0.835, 7.137, 16.114], [8.795, 7.095, 14.158], [1.438, 10.6, 14.624], [10.193, 8.99, 16.208], [2.28, 0.825, 18.114], [3.316, 8.464, 11.758], [1.639, 6.87, 13.011]]}, "run_times": ["melt and quench of 2 cells with the learned potential PET-MAD, 64 runs (156 atoms): 1,989 to 6,281 s each on 4 vCPUs (AMD EPYC, Intel Xeon).", "r²SCAN relaxation, 124 runs (156 atoms): 122 to 889 s each on 16 vCPUs (AMD EPYC, Intel Xeon).", "HSE06 single point, 4 runs (156 atoms): 450 to 810 s each on 16 vCPUs (AMD EPYC, Intel Xeon)."]}